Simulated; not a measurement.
{"material": "amorphous Hf₅₄Si₂₄Ta₂₂ oxide", "family": "amorphous high-κ oxides", "design": {"base": "Hf", "second": "Si", "second_percent": 24, "third": "Ta", "third_percent": 22, "fourth": null, "fourth_percent": 0, "nitrogen": 0}, "nominal_atomic_percent": {"Hf": 17.36, "O": 67.85, "Si": 7.72, "Ta": 7.07}, "method": "The learned potential PET-MAD-S 1.6 cooled 6 melts of about 100 atoms (starting temperature 4300 to 4500 K) at 94 to 99 K/ps, with its pressure corrected to DFT's, to 45% of their starting temperature, and then to 300 K in a few ps. r²SCAN+rVV10 then relaxed each glass's atoms and volume at 0 K. Springs kept the hot anions from pairing. So fast a quench leaves more disorder than a real glass has, and the composition may really crystallise or unmix. VASP then calculated the cells in r²SCAN+rVV10 at one k-point, without spin. A cell counts as relaxed if no force is over 0.15 eV/Å. A learned potential proposes how the ions follow a strain or a field, and directions in which it slides are pinned. That can leave one cell's modulus a fifth too high. The moduli are Voigt's averages, an upper bound. Neighbours are counted within 1.32 times the cation's usual distance to its three nearest anions, and their means are over the cations. The mean bond length averages each kind of bond's median. The formation energy is from the elements' crystals and molecules, whose runs had their own cutoff and k-meshes, with no correction. The electrons' responses are plain r²SCAN's. The spectrum is of independent electrons on a finer mesh, with the empty bands raised by HSE06's shift. Tauc's line is fitted where α is 30,000 to 200,000 per cm, and no gap is given where it ends well below the cells' lowest transitions. The index is at 633 nm, from ε∞ in a finite field, with that spectrum's dispersion.", "check_against_measurements": {"summary": "Against measurements on dense films and bulk glasses of oxides and oxynitrides, this method's mean error, and its root-mean-square error in a change, were: density 1% low and 5% (45 cases); Young's modulus 18% low and 21% (29 cases); index 1% high and 3% (34 cases); dielectric constant κ 3% low and 37% (76 cases); Tauc gap 13% low and 23% (31 cases, and 1 with no value). Over amorphous materials of all sorts, they were 1% high and 2% for 50 bond lengths, and 1% high and 13% for 53 coordination numbers. No formation energy or thermal conductivity was compared.", "properties": {"density": {"bar": "met", "least_change_taken_as_resolved": "12%"}, "Young's modulus": {"bar": "missed, with an error in a change of 21% (23% among films), against a bar of 11% and 64% for predicting no change", "least_change_taken_as_resolved": "26%"}, "refractive index": {"bar": "missed, with an error in a change of 4.1% among films, against a bar of 3.5% and 19% for predicting no change", "least_change_taken_as_resolved": "7%"}, "dielectric constant κ": {"bar": "missed, with an error in a change of 37% (45% among films), against a bar of 15% and 90% for predicting no change", "least_change_taken_as_resolved": "57%"}, "Tauc gap": {"bar": "missed, with an error in a change of 23%, against a bar of 9% and 39% for predicting no change", "least_change_taken_as_resolved": "26%"}, "mean bond length": {"bar": "missed, with an error in a change of 2.7% among films, against a bar of 2% and 22% for predicting no change", "least_change_taken_as_resolved": "4%"}, "mean coordination number": {"bar": "missed, with an error in a change of 13% (15% among films), against a bar of 10% and 69% for predicting no change", "least_change_taken_as_resolved": "17%"}}}, "density_g_per_cm3": {"mean": 7.087, "standard_error": 0.039, "cells": 6}, "youngs_modulus_gpa": {"mean": 107.505, "standard_error": 6.231, "cells": 6}, "refractive_index": {"mean": 1.937, "standard_error": 0.005, "cells": 4}, "static_dielectric_constant": {"mean": 13.143, "standard_error": 0.321, "cells": 4}, "tauc_gap_ev": {"mean": 5.079, "standard_error": 0.113, "cells": 4}, "mean_coordination": {"mean": 5.562, "standard_error": 0.066, "cells": 6}, "mean_bond_length_angstrom": {"mean": 1.982, "standard_error": 0.007, "cells": 6}, "formation_energy_ev_per_atom": {"mean": -3.346, "standard_error": 0.007, "cells": 6}, "reuss_lower_bound_on_youngs_modulus_gpa": 99.059, "neighbours": {"Hf": {"O": {"number": 6.105, "median_distance_angstrom": 2.092}}, "O": {"Hf": {"number": 1.567, "median_distance_angstrom": 2.092}, "Si": {"number": 0.467, "median_distance_angstrom": 1.628}, "Ta": {"number": 0.604, "median_distance_angstrom": 1.97}}, "Si": {"O": {"number": 4.064, "median_distance_angstrom": 1.628}}, "Ta": {"O": {"number": 5.881, "median_distance_angstrom": 1.97}}}, "spectrum": {"note": "Near and below the gap it includes the defect states that so fast a quench leaves.", "photon_energy_ev": [4.1, 4.6, 5.1, 5.6, 6.1, 6.6, 7.1, 7.6, 8.1], "epsilon_2": [0.0, 0.0, 0.039, 0.289, 1.033, 2.142, 2.978, 3.659, 4.049]}, "notes_on_the_results": {"remarks": ["HSE06's highest filled and lowest empty levels at Γ, which may be a defect's, lie 4.81, 4.73, 5.13, 5.16 eV apart in the cells. It puts the six levels on each side of the gap 1.12 eV further apart, on average, than r²SCAN does.", "Tauc's line is fitted to the cells' mean r²SCAN spectrum of independent electrons, raised by that much, where α is 30,000 to 200,000 cm⁻¹. α first reaches 10,000 cm⁻¹ at 5.30 eV and 100,000 cm⁻¹ at 6.00 eV.", "The cells' own indices are 1.938, 1.950, 1.934, 1.924, and those cells' mean density is 7.135 g/cm³."]}, "run_times": ["melt and quench on the learned potential PET-MAD-S 1.6 (100 atoms): 4,284 s on 4 vCPUs (Intel Xeon).", "r²SCAN+rVV10 relaxation in VASP, 6 runs (99 to 103 atoms): 372 to 1,477 s each on 16 vCPUs (AMD EPYC, Intel Xeon).", "r²SCAN response to a field in VASP, 4 runs (99 to 103 atoms): 1,122 to 2,468 s each on 16 vCPUs (AMD EPYC, Intel Xeon).", "r²SCAN+rVV10 force constants in VASP, 4 runs (99 to 103 atoms): 664 to 814 s each on 16 vCPUs (AMD EPYC).", "r²SCAN+rVV10 elastic constants in VASP, 6 runs (99 to 103 atoms): 885 to 1,379 s each on 16 vCPUs (AMD EPYC, Intel Xeon).", "HSE06 levels in VASP, 4 runs (99 to 103 atoms): 115 to 305 s each on 16 vCPUs (AMD EPYC).", "r²SCAN optical spectrum in VASP, 4 runs (99 to 103 atoms): 574 to 1,220 s each on 16 vCPUs (AMD EPYC).", "melt and quench on the learned potential PET-MAD-S 1.6 (with VASP's single points, to correct its pressure), 5 runs (99 to 103 atoms): 6,460 to 14,265 s each on 4 vCPUs (AMD EPYC).", "r²SCAN response to a field in VASP (again, by damped steps, as the Born charges had missed their sum rule) (103 atoms): 3,026 s on 16 vCPUs (Intel Xeon)."]}